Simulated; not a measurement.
{"formula": "BaHo2CoO5", "space_group": "Pnma", "property": "altermagnetism and spin splitting", "method": {"name": "r²SCAN+U (U = 2.3 eV on Co)", "program": "our DFT code", "known_error": "Its classing of a given order agreed with a second analysis for all 137 antiferromagnets in our tests, so it is as sure as the calculated order and structure."}, "notes": ["In the calculated order, spins are opposed in half of the Co–Co pairs at 5.11 Å and in half at 5.43 Å. The real crystal's pattern can be another.", "The class leaves out the moments of the 4f electrons that are held in the core, and so holds only while those have no order of their own.", "The remaining notes are on the crystal's structure and ground state.", "Ho is calculated as trivalent, with its 4f electrons held in the core, so their moment and levels are left out. Its PAW file is pslibrary's, regenerated with an added f projector that was set by agreement with VASP.", "In our tests on oxides, the gap in r²SCAN with a U missed measured ones by 0.5 eV on average, and was about as often too wide as too narrow.", "r²SCAN+U can choose the wrong magnetic order, or give one to a crystal that really has none."], "caution": "The crystal's structure or ground state is in some doubt; see the notes after the results.", "values": {"is_altermagnet_without_4f_moments": false, "largest_spin_moment_within_a_sphere_without_4f_moments_μB": 2.49, "best_other_order_less_best_altermagnet_meV_per_magnetic_atom": -0.9}, "structure": {"cell": {"a": 12.227, "b": 5.692, "c": 7.03}, "sites": [["Ba", "4c", 0.0992, 0.25, 0.0789], ["Ho", "4c", 0.2083, 0.25, 0.6211], ["Ho", "4c", 0.4256, 0.25, 0.9016], ["Co", "4c", 0.3468, 0.25, 0.307], ["O", "4c", 0.3977, 0.25, 0.577], ["O", "8d", 0.0654, 0.5029, 0.6665], ["O", "8d", 0.2247, 0.4991, 0.3618]], "relaxed_in": "r²SCAN+U (U = 2.3 eV on Co)", "starting_structure": "a measured one from the Crystallography Open Database"}, "ground_state": {"method": "r²SCAN+U", "program": "our DFT code", "energy_above_hull_meV_per_atom": 0, "magnetic_order_without_4f_moments": "antiferromagnetic"}, "notes_on_the_results": {"notes": ["It isn't an altermagnet, since a translation takes one spin's atoms to the other's, which makes the two spins' bands the same at every k-point. Of the orders that were searched, the best altermagnet lies 0.9 meV per Co higher. That compares the best order of each sort on the structure and k-points of the search's rougher runs, and so leaves out what each gains by relaxing.", "The remaining notes are on the crystal's structure and ground state.", "Learned potentials relaxed some other structures of this formula and put them higher, and DFT didn't calculate them, so one may still be lower."]}}